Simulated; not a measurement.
{"material": "amorphous SiO₂/largely crystalline HfO₂ with an oxide layer of 75% B and 25% Sm", "family": "dipole layers between amorphous silica and largely crystalline hafnia", "design": {"dopant": "Sm", "codopant": "B", "share": 75}, "added_cations_1e14_per_cm2": {"B": 5.44, "Sm": 1.81}, "method": "Learned potentials made this structure. NEP89 quenched the two films, and PET-MAD relaxed them, and then, with every mass set to 25 u, melted the middle of the stack at 5000 K, held it at 3200 K for 4.5 ps, cooled it to 1400 K in 9 ps and then to 100 K, and relaxed it. r²SCAN in our DFT code at 500 eV (PAW, Γ point, dipole correction) then relaxed it for up to 12 steps, towards 0.12 eV/Å. Atoms tagged 0 stayed where the potentials put them, and those tagged 2 moved as one body. The undoped stacks' and crystalline oxides' values were calculated beforehand in our DFT code, with the same PAW files. A threshold shift is the vacuum step of a blank, which is the same stack with a layer of HfO₂, less this stack's. The learned potential is poor for open 4f shells, so it melted Y in place of Sm, and only the DFT relaxation tells the two apart. There Sm is trivalent, with its 4f electrons held in the core, so their levels are left out of the gap.", "check_against_measurements": "This method missed its check: for six elements, differences between mean shifts were 0.32 V off, where 0.25 was allowed and predicting no change gives 0.44. That supports a large change's direction, and not its size. The other quantities are unchecked. No measured shift was compared for B. No measured shift was compared for Sm.", "limits": "There is no silicon channel, gate metal or fixed charge, and the layer was put at the interface by hand. The potentials have no explicit long-range electrostatics. PET-MAD's energies favour large dipoles more than r²SCAN's do, so it probably exaggerates differences between layers. The slab's free faces can set its gap. The melt's height is fixed by an assumed volume for each oxide, which the added thickness mostly repeats.", "note": "This is one small glass. Its step scatters from glass to glass by 0.6 to 1.2 V, depending on the layer, so only the mean of many is a prediction. A state's shares are as our DFT code divides it among the atoms, and another division would give other shares.", "caution": "Some of these results are doubtful; see the notes after them.", "zero_of_the_shifts": "The blank only adds HfO₂ to HfO₂, which should shift nothing, yet its vacuum step lies 0.26 ± 0.05 V from that of the stack with no layer, for an unknown cause. So the zero of these shifts is unsure by about that much, and those from the blank were mostly more negative than the measured ones. This layer's mean shift is negative from the blank and positive from the stack with no layer, so the calculation doesn't show which way it moves a threshold.", "threshold_shift_of_all_cells_V": {"mean": -0.208, "standard_error": 0.078, "cells": 127, "mean_from_the_stack_with_no_layer": 0.052}, "r2SCAN": {"vacuum_step_hafnia_less_silica_eV": -0.822, "slab_gap_eV": 4.563, "highest_filled_state_shares": {"O": 0.95, "Si": 0.0, "Hf": 0.04, "B": 0.0, "Sm": 0.0}, "lowest_empty_state_shares": {"O": 0.39, "Si": 0.0, "Hf": 0.61, "B": 0.0, "Sm": 0.0}, "threshold_shift_V": -0.606, "largest_force_left_eV_per_angstrom": 0.106, "dopants": {"B": {"effective_coordination_number": 2.95, "oxygen_bond_angstrom": 1.369, "share_of_its_oxygens_on_Si": 0.24, "share_of_its_oxygens_on_Hf": 0.59}, "Sm": {"effective_coordination_number": 6.19, "oxygen_bond_angstrom": 2.343, "share_of_its_oxygens_on_Si": 0.14, "share_of_its_oxygens_on_Hf": 0.71}}, "Si_O_Si_bridges": 45, "oxygens_on_one_Si": 6, "O_O_bonds": 0}, "structure_from_the_learned_potentials": {"cell_angstrom": [10.5, 10.5, 29.0], "elements": "O Si Si Si O O O Si O O O Si Si O Si O Si Si Si O Si O O Si O O O Si Si O O O O O Si O O Si O O Si O O O O Si O O Si O O O O Si O Si O O O Si Si O O Si O O O O O O O O O O O O O O O Hf O O O Hf O O O Hf O O Hf O Hf O O O O Hf O O O Hf O O Hf O O Hf Hf Hf O O O Hf O Hf O O O O O Hf Hf Hf Hf O O O Hf Hf O O Hf O O O Hf Hf Hf O Hf O O O O B O B O O O O O Sm B O O O B Sm B B O O", "tags": "00111100000110111001000110100110001110100111110011010100111110001101111012212111111212121221211121122221122121122121221212122111122212221121222111111111111111111111", "positions_angstrom": [[3.377, 3.662, 5.996], [4.443, 4.417, 6.98], [6.813, 6.177, 9.233], [2.833, 1.391, 13.549], [7.578, 6.159, 13.147], [1.658, 6.231, 11.959], [4.053, 10.207, 8.445], [3.452, 9.07, 7.442], [10.32, 10.194, 5.809], [0.429, 7.787, 7.093], [9.6, 4.135, 7.307], [3.185, 9.075, 12.322], [4.585, 10.478, 9.934], [0.727, 4.237, 5.352], [4.66, 3.886, 13.78], [4.142, 9.35, 11.019], [0.797, 7.499, 11.446], [1.226, 7.245, 8.441], [0.24, 4.218, 8.426], [3.591, 5.04, 13.379], [5.361, 7.169, 6.924], [0.87, 9.965, 8.264], [9.397, 2.346, 5.319], [8.212, 7.167, 11.994], [1.076, 1.408, 9.863], [4.699, 8.564, 6.538], [8.427, 4.215, 11.8], [9.644, 3.925, 5.72], [10.428, 0.563, 8.94], [1.584, 8.842, 11.991], [9.042, 0.054, 9.653], [4.219, 6.012, 6.857], [7.773, 5.666, 7.952], [6.551, 6.678, 5.932], [2.382, 2.033, 10.711], [4.085, 2.402, 13.475], [10.166, 3.758, 9.885], [0.819, 9.331, 6.764], [3.926, 0.652, 18.38], [2.749, 7.837, 8.279], [1.814, 3.294, 6.199], [7.614, 6.872, 10.498], [1.926, 1.747, 12.253], [2.127, 1.555, 15.02], [5.927, 4.096, 12.743], [3.242, 6.168, 12.29], [6.019, 4.172, 6.587], [0.948, 5.666, 8.537], [7.645, 0.77, 10.232], [3.786, 1.283, 10.397], [9.992, 1.498, 7.686], [9.829, 7.131, 11.995], [1.41, 1.772, 5.788], [4.269, 4.543, 10.01], [2.364, 9.515, 6.313], [7.235, 5.285, 6.442], [3.704, 7.629, 12.871], [3.035, 3.571, 10.661], [0.655, 7.755, 9.862], [9.068, 3.068, 10.876], [7.464, 4.51, 13.07], [4.112, 3.984, 8.504], [5.928, 7.349, 8.452], [10.37, 1.303, 6.105], [5.919, 4.937, 9.832], [9.614, 1.923, 11.955], [1.483, 3.366, 7.797], [7.958, 8.648, 12.612], [6.205, 0.214, 9.769], [7.891, 3.772, 14.442], [3.92, 5.905, 10.829], [8.346, 4.826, 5.326], [8.165, 1.7, 16.87], [3.363, 5.338, 21.864], [10.361, 0.088, 21.861], [8.525, 1.366, 19.941], [6.861, 7.866, 21.674], [7.406, 8.835, 17.521], [1.621, 1.818, 20.0], [3.232, 8.011, 19.571], [5.022, 6.716, 19.958], [10.338, 1.018, 18.225], [10.463, 6.647, 18.138], [10.362, 3.864, 23.25], [1.646, 9.306, 19.572], [8.61, 2.571, 23.621], [6.814, 6.356, 18.192], [1.612, 1.201, 22.143], [5.167, 3.794, 19.85], [5.111, 7.823, 23.629], [3.363, 3.863, 23.246], [7.656, 0.611, 11.846], [5.114, 1.2, 22.143], [0.098, 4.135, 18.197], [1.656, 6.805, 20.077], [6.44, 0.696, 18.439], [3.36, 2.612, 21.66], [8.5, 0.088, 18.085], [5.12, 1.314, 20.132], [1.616, 5.011, 23.68], [3.362, 0.085, 21.858], [8.612, 6.456, 22.161], [1.611, 2.57, 23.614], [5.198, 3.957, 15.29], [1.648, 5.13, 17.308], [8.612, 10.267, 23.677], [10.363, 5.34, 21.868], [6.915, 8.062, 19.431], [10.361, 9.12, 23.256], [10.144, 7.539, 16.215], [3.317, 6.529, 17.959], [5.112, 2.57, 23.616], [10.354, 2.616, 21.662], [6.881, 2.87, 15.913], [5.112, 5.01, 23.679], [8.772, 5.449, 18.366], [10.353, 7.867, 21.675], [8.609, 7.824, 23.636], [10.301, 9.114, 17.48], [6.861, 2.614, 21.661], [6.474, 3.774, 17.697], [8.611, 1.204, 22.146], [6.816, 2.562, 19.471], [5.114, 6.452, 22.157], [6.863, 3.863, 23.249], [8.676, 6.176, 16.381], [3.213, 4.177, 18.351], [1.287, 6.57, 15.922], [10.452, 8.124, 19.569], [3.362, 9.119, 23.253], [6.864, 5.339, 21.866], [1.613, 10.266, 23.674], [10.231, 2.54, 19.455], [5.111, 10.266, 23.675], [1.609, 7.824, 23.628], [8.614, 5.012, 23.681], [5.036, 5.218, 18.497], [3.421, 2.421, 19.368], [6.862, 9.118, 23.255], [8.461, 3.829, 19.519], [1.612, 6.453, 22.157], [6.863, 0.086, 21.861], [3.36, 7.864, 21.672], [8.654, 6.679, 19.976], [5.177, 9.32, 19.455], [8.736, 9.218, 13.61], [3.288, 10.311, 13.393], [8.872, 0.858, 12.435], [5.874, 1.217, 15.235], [9.257, 0.0, 13.442], [1.9, 3.851, 15.816], [6.141, 9.274, 14.765], [2.207, 2.072, 17.324], [1.782, 10.478, 17.685], [3.771, 7.535, 17.028], [8.654, 9.192, 19.706], [4.796, 7.15, 16.28], [7.928, 2.352, 9.941], [5.165, 0.232, 19.03], [6.874, 7.489, 15.89], [2.099, 2.532, 16.055], [5.988, 10.483, 15.007], [3.205, 8.719, 17.373], [9.019, 8.511, 14.761]]}, "structure_after_r2SCAN": {"cell_angstrom": [10.5, 10.5, 29.0], "elements": "O Si Si Si O O O Si O O O Si Si O Si O Si Si Si O Si O O Si O O O Si Si O O O O O Si O O Si O O Si O O O O Si O O Si O O O O Si O Si O O O Si Si O O Si O O O O O O O O O O O O O O O Hf O O O Hf O O O Hf O O Hf O Hf O O O O Hf O O O Hf O O Hf O O Hf Hf Hf O O O Hf O Hf O O O O O Hf Hf Hf Hf O O O Hf Hf O O Hf O O O Hf Hf Hf O Hf O O O O B O B O O O O O Sm B O O O B Sm B B O O", "tags": "00111100000110111001000110100110001110100111110011010100111110001101111012212111111212121221211121122221122121122121221212122111122212221121222111111111111111111111", "positions_angstrom": [[3.377, 3.662, 5.996], [4.443, 4.417, 6.98], [6.813, 6.18, 9.206], [2.847, 1.434, 13.452], [7.524, 6.308, 12.985], [1.694, 6.257, 11.958], [4.053, 10.207, 8.445], [3.452, 9.07, 7.442], [10.32, 10.194, 5.809], [0.429, 7.787, 7.093], [9.6, 4.135, 7.307], [3.204, 9.105, 12.281], [4.593, 10.51, 9.917], [0.727, 4.237, 5.352], [4.666, 3.949, 13.778], [4.156, 9.37, 10.981], [0.83, 7.504, 11.43], [1.226, 7.245, 8.441], [0.24, 4.218, 8.426], [3.619, 5.12, 13.408], [5.361, 7.169, 6.924], [0.87, 9.965, 8.264], [9.397, 2.346, 5.319], [8.272, 7.254, 11.836], [1.074, 1.431, 9.829], [4.699, 8.564, 6.538], [8.287, 4.38, 11.542], [9.644, 3.925, 5.72], [10.428, 0.563, 8.94], [1.595, 8.861, 11.976], [9.047, 0.08, 9.68], [4.219, 6.012, 6.857], [7.773, 5.666, 7.952], [6.551, 6.678, 5.932], [2.378, 2.064, 10.66], [4.049, 2.496, 13.419], [10.187, 3.797, 9.874], [0.819, 9.331, 6.764], [4.218, 0.738, 17.803], [2.749, 7.837, 8.279], [1.814, 3.294, 6.199], [7.673, 6.928, 10.372], [1.908, 1.766, 12.188], [2.126, 1.549, 14.918], [5.88, 4.187, 12.674], [3.273, 6.213, 12.298], [6.019, 4.172, 6.587], [0.948, 5.666, 8.537], [7.642, 0.826, 10.203], [3.79, 1.315, 10.371], [9.992, 1.498, 7.686], [9.867, 7.069, 11.945], [1.41, 1.772, 5.788], [4.265, 4.57, 10.004], [2.364, 9.515, 6.313], [7.235, 5.285, 6.442], [3.735, 7.68, 12.839], [3.024, 3.602, 10.636], [0.663, 7.776, 9.852], [9.006, 3.173, 10.777], [7.417, 4.648, 12.872], [4.112, 3.984, 8.504], [5.928, 7.349, 8.452], [10.37, 1.303, 6.105], [5.917, 4.959, 9.822], [9.582, 2.126, 11.909], [1.483, 3.366, 7.797], [8.108, 8.798, 12.294], [6.209, 0.245, 9.758], [8.005, 3.9, 14.157], [3.934, 5.928, 10.832], [8.346, 4.826, 5.326], [8.465, 1.582, 16.185], [3.612, 5.353, 21.346], [10.611, 0.102, 21.342], [8.798, 1.361, 19.424], [7.11, 7.88, 21.155], [7.649, 8.885, 17.035], [1.869, 1.762, 19.539], [3.5, 8.04, 19.047], [5.258, 6.71, 19.44], [10.568, 1.064, 17.674], [10.665, 6.632, 17.664], [10.612, 3.879, 22.731], [1.897, 9.291, 19.03], [8.86, 2.585, 23.102], [7.007, 6.437, 17.641], [1.861, 1.216, 21.625], [5.435, 3.794, 19.254], [5.36, 7.838, 23.111], [3.612, 3.877, 22.728], [7.635, 0.803, 11.828], [5.363, 1.214, 21.625], [0.292, 4.16, 17.749], [1.922, 6.792, 19.524], [6.708, 0.813, 17.886], [3.61, 2.626, 21.142], [8.762, 0.097, 17.562], [5.366, 1.324, 19.617], [1.865, 5.025, 23.162], [3.611, 0.099, 21.339], [8.861, 6.471, 21.642], [1.86, 2.585, 23.096], [5.293, 3.968, 15.26], [1.847, 5.267, 16.988], [8.862, 10.282, 23.159], [10.612, 5.355, 21.35], [7.165, 8.098, 18.911], [10.61, 9.134, 22.738], [10.374, 7.512, 15.768], [3.593, 6.594, 17.44], [5.361, 2.584, 23.097], [10.604, 2.63, 21.144], [7.127, 2.835, 15.565], [5.362, 5.024, 23.161], [8.936, 5.382, 17.89], [10.602, 7.882, 21.156], [8.858, 7.839, 23.117], [10.504, 9.106, 17.016], [7.11, 2.628, 21.143], [7.043, 3.897, 17.289], [8.861, 1.218, 21.628], [7.106, 2.595, 19.032], [5.363, 6.466, 21.639], [7.113, 3.877, 22.73], [8.946, 6.133, 15.898], [3.391, 4.309, 18.017], [1.564, 6.643, 15.499], [10.689, 8.144, 19.056], [3.611, 9.133, 22.734], [7.113, 5.353, 21.347], [1.862, 10.28, 23.156], [10.514, 2.543, 18.962], [5.36, 10.28, 23.157], [1.858, 7.838, 23.109], [8.863, 5.026, 23.163], [5.282, 5.252, 17.95], [3.646, 2.463, 18.878], [7.111, 9.132, 22.737], [8.76, 3.83, 19.168], [1.861, 6.468, 21.639], [7.112, 0.1, 21.342], [3.609, 7.878, 21.154], [8.854, 6.676, 19.453], [5.447, 9.381, 18.898], [8.885, 9.322, 13.323], [3.324, 10.366, 13.311], [8.889, 1.029, 12.357], [6.038, 1.305, 14.722], [9.378, 0.114, 13.244], [2.042, 3.929, 15.492], [6.296, 9.354, 14.285], [2.408, 2.248, 17.109], [2.044, 10.524, 17.088], [4.0, 7.554, 16.443], [8.901, 9.209, 19.216], [4.938, 7.096, 15.627], [7.931, 2.389, 9.824], [5.431, 0.306, 18.477], [7.077, 7.462, 15.372], [2.198, 2.65, 15.84], [6.147, 10.566, 14.51], [3.512, 8.762, 16.798], [9.213, 8.545, 14.388]]}, "notes_on_the_results": {"known_limit": "Where our DFT code holds a lanthanide's 4f shell in the core, it uses pslibrary's PAW files with an added f projector. That projector was set by agreement with VASP, so a repeat in VASP isn't wholly independent. "}, "run_times": ["melt and quench of 2 cells with the learned potential PET-MAD, 64 runs (164 atoms): 2,184 to 7,458 s each on 4 vCPUs (AMD EPYC, Intel Xeon).", "r²SCAN relaxation in our DFT code, 128 runs (164 atoms): 127 to 865 s each on 16 vCPUs (AMD EPYC, Intel Xeon).", "HSE06 single point in our DFT code, 4 runs (164 atoms): 640 to 742 s each on 16 vCPUs (AMD EPYC, Intel Xeon)."]}